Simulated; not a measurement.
{"formula": "Ba2CaO2F2", "space_group": "I4/mmm", "property": "surface energy and band edges", "of": {"face": "(1 0 3)", "terminations": ["CaO, with Ba at 0.39 Å beneath it as cut", "Ba, with F at 1.06 Å beneath it as cut"]}, "method": {"name": "r²SCAN on a slab", "program": "dft"}, "notes": ["The cut breaks 14.3 Ba–F (2.61 to 3.23 Å), 4.8 Ba–O (2.78 Å), 2.4 Ca–F (2.39 Å) and 2.4 Ca–O (2.22 Å) bonds per nm², for the two new faces together.", "The slab's two sides differ, so its energy and stress are their means, and any pair of numbers is in the order of the terminations.", "The slab is bare and stoichiometric. A learned potential (PET-OMat) chose its cut and starting positions, from which r²SCAN relaxed it, with its middle held.", "The remaining notes are on the crystal's structure and ground state.", "The gap in r²SCAN is typically 20 to 30% too narrow, by our tests."], "caution": "Some of these results are doubtful; see the notes after them.", "values": {"mean_surface_energy_J_per_m2": null, "ionisation_energy_eV": null, "electron_affinity_eV": null}, "structure": {"cell": {"a": 4.445, "c": 13.334}, "sites": [["Ba", "4e", 0, 0, 0.3749], ["Ca", "2a", 0, 0, 0], ["O", "4c", 0, 0.5, 0], ["F", "4e", 0, 0, 0.1795]], "relaxed_in": "r²SCAN", "starting_structure": "a calculated one from the Alexandria database", "slab": {"atoms": 42, "thickness_A": 18.9, "surface_cell": {"a": 4.45, "b": 9.69, "gamma": 103.3}}}, "ground_state": {"method": "r²SCAN", "program": "dft", "energy_above_hull_meV_per_atom": 96, "magnetic_order": "none"}, "notes_on_the_results": {"notes": ["More than 3.5 Å below the face, neighbouring atoms move 0.5 Å against each other as the slab relaxes, so it may no longer be a piece of this crystal. So its figures are unreliable, and none is given as a value."], "on_the_method": {"known_error": "None applies, since it gives no value."}}, "run_times": {"this_property": ["The learned potential PET-OMat, first guess at the structure, which DFT may not use (7 atoms): 9 s on 4 vCPUs (AMD EPYC).", "The learned potential PET-OMat, screening and relaxations of candidate slabs, 3 runs (at most 128 atoms): from 64 s (1 face) to 5.1 min (12 faces) on 16 vCPUs, summing to 7.4 min.", "r²SCAN relaxation in a fixed cell, 2 runs (16 k-points, cell with vacuum): 21 s (14 atoms, 4 steps) and 25 s (21 atoms, 2 steps) on 4 vCPUs (Intel Xeon).", "r²SCAN relaxation in a fixed cell, 8 runs (cell with vacuum): from 12 s (28 atoms, 16 k-points, 6 steps) to 98 s (84 atoms, 4 k-points, 8 steps) on 16 vCPUs, summing to 6.5 min.", "r²SCAN single point, 11 runs: from 10 s (7 atoms, 100 k-points) to 77 s (28 atoms, 15 k-points, cell with vacuum) on 4 vCPUs (Intel Xeon), summing to 4.8 min.", "r²SCAN single point, 10 runs (cell with vacuum): from 16 s (42 atoms, 15 k-points) to 63 s (84 atoms, 9 k-points) on 16 vCPUs, summing to 5.2 min.", "r²SCAN single point with band energies, 5 runs (cell with vacuum): from 7 s (21 atoms, 25 k-points, bands at 23 k-points) to 3.0 min (84 atoms, 9 k-points, bands at 17 k-points) on 16 vCPUs, summing to 7.4 min.", "r²SCAN single point with band energies (7 atoms, 75 k-points, bands at 1 k-point): 7 s on 4 vCPUs (Intel Xeon).", "HSE06 single point with band energies (7 atoms, 75 k-points, bands at 1 k-point): 15 s on 16 vCPUs (Intel Xeon).", "HSE06 single point, 4 runs (cell with vacuum): from 17 s (14 atoms, 9 k-points) to 98 s (56 atoms, 4 k-points) on 16 vCPUs, summing to 2.8 min.", "Together these used 8.3 vCPU-hours.", "These runs were for 5 cuts of its faces together."]}}